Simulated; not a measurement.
{"title": "SnH₃* → SnH₂* + H*, at neighbouring atoms of two dimers in one row (Ge–SnH₃ and Ge–H) on Ge(001)-2×1", "sort": "decomposition of an adsorbed fragment", "process": "epitaxy on Ge from the vapour, or its doping, pretreatment or contamination", "equation": "SnH₃* → SnH₂* + H*", "surface": "Ge(001)-2×1: rows of dimers, eight to a cell. It is clean but for the reacting site. The site is neighbouring atoms of two dimers in one row (Ge and Ge), of which the first bears SnH₃ and the second H. In the equation, * marks a group on the surface.", "series": [{"series": "decomposition of an adsorbed fragment, as the reaction changes (crystal: Ge; face: (001)-2×1; cover of the other sites: none; site: neighbouring atoms of two dimers in one row; other atom's group: H)", "what_changes": "the reaction", "here": "SnH₃* → SnH₂* + H*, at neighbouring atoms of two dimers in one row (Ge–SnH₃ and Ge–H)"}, {"series": "decomposition of an adsorbed fragment, as the site changes (reaction: SnH₃* → SnH₂* + H*; crystal: Ge; face: (001)-2×1; cover of the other sites: none; other atom's group: H)", "what_changes": "the site", "here": "at neighbouring atoms of two dimers in one row (Ge–SnH₃ and Ge–H)"}, {"series": "decomposition of an adsorbed fragment, as the crystal changes (reaction: SnH₃* → SnH₂* + H*; face: (001)-2×1; cover of the other sites: none; site: neighbouring atoms of two dimers in one row; other atom's group: H)", "what_changes": "the crystal", "here": "Ge, at neighbouring atoms of two dimers in one row (Ge–SnH₃ and Ge–H)"}], "method": {"slab": "The slab has 7 atomic layers, and was built at the bulk's r²SCAN+rVV10 lattice constants. Its lowest two layers are held, as is the underside's ending of H. The top's reconstruction and cover were chosen, and weren't tested against others. For this record DFT relaxed all but the 64 held atoms of the slab's 149 (SnGe₁₁₂H₃₆), in a periodic cell of 16.00 by 16.00 Å at 90° (2.56 nm²) that is 25 Å high.", "dft": "Plane-wave PAW DFT in our DFT code, with a cutoff of 510 eV (around which the plane waves fade out), the single k-point (0.25, 0.25), Gaussian smearing of 0.02 eV and a dipole correction. Structures were converged on r²SCAN+rVV10's own forces, to 0.03 eV/Å unless a doubt says otherwise, by our optimiser, in which a learned potential only chooses the next point. Each energy is then a single point with a search for lower electronic states, magnetic ones included. The values in HSE06-D3(BJ), rev-vdW-DF2 and RPBE are such single points on r²SCAN+rVV10's structures, and not those methods' own minima or saddles. RPBE has no dispersion term, so can put a state that dispersion binds, as it does a large adsorbed molecule, far too high.", "search": "Paths were searched with the potential PET-MAD (PET-MAD-S 1.6, learned from r²SCAN without spin), with D3(BJ) added. From 3 choices of reacting atoms it relaxed 95 poses with the bonds half made, tried to climb from 16 of them to saddles, and drove the bonds from 26 other starts, and found 5 paths, repeats included. The choices were of these sorts: the group's H moves to a surface Ge atom that is bonded to its site, and its Sn atom bonds to a surface Ge atom that is bonded to its site; the group's H moves to a surface Ge atom that is bonded to its site, and its Sn atom bonds to a surface Ge atom that is two bonds from its site; the group's H moves to a surface Ge atom that is two bonds from its site, and its Sn atom bonds to a surface Ge atom that is bonded to its site. 3 of the lowest paths were then tried in DFT. The record gives one that runs downhill from the gas if there is one, and otherwise the lowest, preferring those without side reactions. Each saddle has a negative curvature in DFT, and was followed down on both sides. A lower path, or another reaction altogether, may exist.", "zero_point_terms": "They are harmonic, from the vibrations of 10 atoms at and around the reacting bonds, with all the others held. Each is for r²SCAN+rVV10's own states, and needn't suit a method whose value is between others.", "warnings": "The optimiser's points go through the program's interface for dynamics, which can warn of a trajectory's energy whenever the search jumps to an unrelated structure. A real change of electronic state at a given structure shows against its single point, and is then listed as a doubt."}, "known_errors": ["This sort of step missed our check against measurements. Against a barrier that we estimated from the measured lifetime of SiH₃ on Si(001) and an assumed prefactor, with zero-point terms added and the lowest of our mechanisms, r²SCAN+rVV10 was 0.34 eV too low (36% of its size). On the same structures the error was 0.34 eV (37%) in HSE06-D3(BJ), 0.53 eV (56%) in rev-vdW-DF2, 0.40 eV (43%) in RPBE.", "In 94 random steps of this kind, a second search with two to four times the tries found a path more than 0.1 eV lower, or one with no barrier, in 6, where barriers averaged 1.0 eV. Six slower ones hadn't ended, and neither search can find a mechanism that wasn't among its routes.", "On our structures, mostly of non-metals, VASP's single points repeated 133 of r²SCAN+rVV10's barriers to 0.008 eV on average (1% of their mean size), and 159 reaction energies to 0.012 eV (1%). A finer k-mesh moved such values by under 0.01 eV on average (under 1%), and by 0.17 eV at most.", "Energies are electronic ones, extrapolated to no smearing, with no zero-point, thermal or entropy terms and no spin–orbit coupling. They hold for this slab and coverage, and the slab's size wasn't varied for this case."], "doubts": ["Some of these results are doubtful; see the notes after them."], "reacting_bonds": {"site_and_mechanism": "the group's H moves to a surface Ge atom that is bonded to its site, and its Sn atom bonds to a surface Ge atom that is bonded to its site", "bonds_to_form": ["H148–Ge12", "Sn146–Ge12"], "bonds_to_break": ["Sn146–H148"], "bonds_free_to_break_or_stay": ["Ge11–Ge12"]}, "outcome": "Two saddles were found on the path.", "values": [{"quantity": "barrier", "definition": "The energy of saddle 1 less that of the surface before the step. It's the path's largest rise from a minimum to a later saddle. The path itself starts 0.12 eV above the latter, and no barrier between those two was calculated. In RPBE, another of the path's saddles or minima gives a larger value, which is the one given.", "eV": {"r²SCAN+rVV10": 0.26, "HSE06-D3(BJ)": 0.3, "rev-vdW-DF2": 0.24, "RPBE": 0.3}, "agreement": "The slab's 3 methods with dispersion span 0.06 eV, or 23% of r²SCAN+rVV10's value.", "zero_point_term_to_add_eV": {"r²SCAN+rVV10": -0.02}}, {"quantity": "reverse barrier", "definition": "The energy of saddle 1 less that of the path's end. It's the largest such rise on the way back from the path's end. In RPBE, another of the path's saddles or minima gives a larger value, which is the one given.", "eV": {"r²SCAN+rVV10": 0.47, "HSE06-D3(BJ)": 0.47, "rev-vdW-DF2": 0.16, "RPBE": 0.15}, "agreement": "The slab's 3 methods with dispersion span 0.31 eV, or 66% of r²SCAN+rVV10's value.", "zero_point_term_to_add_eV": {"r²SCAN+rVV10": -0.04}}, {"quantity": "reaction energy", "definition": "The energy of the path's end less that of the surface before the step. It's negative where the step releases energy. The product is the minimum in which this path ends, relaxed again from a start with unpaired spins, and may not be the lowest.", "eV": {"r²SCAN+rVV10": -0.22, "HSE06-D3(BJ)": -0.16, "rev-vdW-DF2": 0.08, "RPBE": 0.15}, "agreement": "The slab's 3 methods with dispersion disagree on the sign, and span 0.30 eV, or 136% of r²SCAN+rVV10's value. RPBE, without dispersion, has the opposite sign to r²SCAN+rVV10.", "zero_point_term_to_add_eV": {"r²SCAN+rVV10": 0.02}}, {"quantity": "reaction energy to the lowest product found", "definition": "The same equation's energy, to the lowest product of a separate search over sites and conformers, which a learned potential proposed and DFT relaxed. No path to that product was calculated. This case's series take this value. Its route or site, before it relaxed: the group's H moves to a surface Ge atom that is bonded to its site, and its Sn atom bonds to a surface Ge atom that is two bonds from its site. In it Ge7 is bonded to Ge23, Ge19, Ge8 and Sn146; Ge12 is bonded to H148, Ge24, Ge28 and Ge11; Sn146 is bonded to H149, H147, Ge7 and Ge11; H148 is bonded to Ge12.", "eV": {"r²SCAN+rVV10": -0.68, "HSE06-D3(BJ)": -0.55, "rev-vdW-DF2": -0.24, "RPBE": -0.22}, "agreement": "The slab's 3 methods with dispersion agree on the sign, and span 0.44 eV, or 65% of r²SCAN+rVV10's value. RPBE, without dispersion, has the same sign as r²SCAN+rVV10."}], "rate_constants": {"about": "log₁₀ of rates in s⁻¹ over one saddle at one site, by harmonic transition-state theory. Each takes its method's energies, and r²SCAN+rVV10's quantum vibrations of the atoms that the zero-point terms cover, with those under 50 cm⁻¹ raised to that. The spread is that of the methods with dispersion. It isn't the whole error, since tunnelling, other paths, anharmonic motion and the other atoms' entropy are left out. None is given where a barrier is too low for the theory, or from a molecule that the method binds by under 3kT. They haven't been checked against measurements, and aren't rates of growth or etching.", "tables": [{"of": "From the surface before the step over saddle 1. In RPBE another saddle or minimum gives a larger rise, so there the step is probably slower.", "rates": [{"celsius": 300, "log10_per_second": {"r²SCAN+rVV10": 10.3, "HSE06-D3(BJ)": 9.9, "rev-vdW-DF2": 10.4, "RPBE": 10.3}, "spread_in_decades": 0.5}, {"celsius": 400, "log10_per_second": {"r²SCAN+rVV10": 10.6, "HSE06-D3(BJ)": 10.3, "rev-vdW-DF2": 10.7, "RPBE": 10.6}, "spread_in_decades": 0.4}, {"celsius": 500, "log10_per_second": {"r²SCAN+rVV10": 10.8, "HSE06-D3(BJ)": 10.5, "rev-vdW-DF2": 10.9, "RPBE": 10.8}, "spread_in_decades": 0.4}]}, {"of": "Backwards from the path's end over saddle 1. In RPBE another saddle or minimum gives a larger rise, so there the step is probably slower.", "rates": [{"celsius": 300, "log10_per_second": {"r²SCAN+rVV10": 9.1, "HSE06-D3(BJ)": 9.1, "rev-vdW-DF2": 11.9, "RPBE": null}, "spread_in_decades": 2.8}, {"celsius": 400, "log10_per_second": {"r²SCAN+rVV10": 9.7, "HSE06-D3(BJ)": 9.7, "rev-vdW-DF2": 12.0, "RPBE": null}, "spread_in_decades": 2.3}, {"celsius": 500, "log10_per_second": {"r²SCAN+rVV10": 10.1, "HSE06-D3(BJ)": 10.2, "rev-vdW-DF2": 12.2, "RPBE": null}, "spread_in_decades": 2.1}]}]}, "states": {"about": "All of these are r²SCAN+rVV10's, unless a key names another method. An atom's number is its place in the cell, and a bonded neighbour is any atom within about 1.3 times the sum of the covalent radii, which at a saddle can be a mere contact. Energies count from the surface before the step, with any arriving gas far away. An imaginary wavenumber is from DFT's curvature along a direction that the optimiser's model gave, so its size is a lower limit. Stiff vibrations are the harmonic ones above 1300 cm⁻¹, of the atoms around the reacting bonds alone. Bader's charges are left out where their basins were doubtful, and on a slab with covalent bonds between like atoms, where their signs can mislead. Löwdin's are on another scale, and are too positive by the electrons that their orbitals miss, as their mean shows. Atoms' moments are Hirshfeld's. A slab's gap and edges are those of the whole thin slab at its k-points, surface states and underside included, so they aren't the material's own. Those points omit Γ, so they can overstate even the slab's gap, and serve only to compare states. The dipole is the whole cell's, and is positive where its positive end is on top.", "in_order": [{"state": "the surface before the step", "is": "a minimum", "energy_eV": 0.0, "lengths_Å": {"H148–Ge12": 4.4, "Sn146–Ge12": 4.36, "Sn146–H148": 1.71, "Ge11–Ge12": 2.59}, "stiff_vibrations_per_cm": [1876, 1895, 1903], "bonded_neighbours_Å": {"Ge11": "Ge27 2.45, Ge23 2.47, Ge12 2.59, Sn146 2.62", "Ge12": "Ge28 2.53, Ge24 2.53, Ge11 2.59", "Sn146": "H148 1.71, H147 1.71, H149 1.72, Ge11 2.62", "H148": "Sn146 1.71"}, "loewdin_charges_e": {"Ge11": -0.09, "Ge12": -0.07, "Sn146": 0.48, "H148": -0.09, "mean of all atoms": 0.03}, "gap_eV": {"r²SCAN+rVV10": 0.73, "HSE06-D3(BJ)": 1.07}, "band_edges_from_the_vacuum_eV": {"r²SCAN+rVV10": {"highest_filled": -5.15, "lowest_empty": -4.42}, "HSE06-D3(BJ)": {"highest_filled": -5.25, "lowest_empty": -4.18}}, "dipole_e_Å": -0.13}, {"state": "the path's start", "is": "a minimum", "energy_eV": 0.12, "lengths_Å": {"H148–Ge12": 4.25, "Sn146–Ge12": 4.2, "Sn146–H148": 1.71, "Ge11–Ge12": 2.5}}, {"state": "saddle 1", "is": "a saddle", "energy_eV": 0.26, "lengths_Å": {"H148–Ge12": 2.46, "Sn146–Ge12": 3.31, "Sn146–H148": 1.77, "Ge11–Ge12": 2.51}, "angles_deg": {"Sn146–H148–Ge12": 102, "Ge11–Ge12–H148": 83, "H148–Sn146–Ge12": 47, "Ge11–Ge12–Sn146": 51}, "imaginary_wavenumber_per_cm": 129, "stiff_vibrations_per_cm": [1636, 1905, 1925], "bonded_neighbours_Å": {"Ge11": "Ge27 2.45, Ge23 2.46, Ge12 2.51, Sn146 2.61", "Ge12": "Ge24 2.44, Ge28 2.45, Ge11 2.51", "Sn146": "H149 1.71, H147 1.71, H148 1.77, Ge11 2.61", "H148": "Sn146 1.77"}, "loewdin_charges_e": {"Ge11": -0.08, "Ge12": 0.2, "Sn146": 0.54, "H148": -0.11, "mean of all atoms": 0.03}, "gap_eV": {"r²SCAN+rVV10": 0.68, "HSE06-D3(BJ)": 1.02}, "dipole_e_Å": 0.02}, {"state": "intermediate 1", "is": "a minimum", "energy_eV": 0.07, "lengths_Å": {"H148–Ge12": 1.68, "Sn146–Ge12": 3.0, "Sn146–H148": 2.08, "Ge11–Ge12": 2.54}}, {"state": "saddle 2", "is": "a saddle", "energy_eV": 0.21, "lengths_Å": {"H148–Ge12": 1.56, "Sn146–Ge12": 2.87, "Sn146–H148": 2.84, "Ge11–Ge12": 3.01}, "angles_deg": {"Sn146–H148–Ge12": 75, "Ge11–Ge12–H148": 123, "H148–Sn146–Ge12": 32, "Ge11–Ge12–Sn146": 50}, "imaginary_wavenumber_per_cm": 92, "stiff_vibrations_per_cm": [1899, 1923, 1924], "bonded_neighbours_Å": {"Ge11": "Ge27 2.45, Ge23 2.46, Ge12 3.01, Sn146 2.51", "Ge12": "H148 1.56, Ge24 2.45, Ge28 2.47, Ge11 3.01, Sn146 2.87", "Sn146": "H147 1.71, H149 1.71, Ge11 2.51, Ge12 2.87", "H148": "Ge12 1.56"}, "loewdin_charges_e": {"Ge11": 0.05, "Ge12": 0.01, "Sn146": 0.53, "H148": -0.01, "mean of all atoms": 0.03}, "gap_eV": {"r²SCAN+rVV10": 0.67, "HSE06-D3(BJ)": 1.01}, "dipole_e_Å": 0.15}, {"state": "the path's end", "is": "a minimum", "energy_eV": -0.22, "lengths_Å": {"H148–Ge12": 1.55, "Sn146–Ge12": 2.62, "Sn146–H148": 3.53, "Ge11–Ge12": 4.08}, "stiff_vibrations_per_cm": [1870, 1883, 2000], "bonded_neighbours_Å": {"Ge11": "Ge27 2.44, Ge23 2.45, Sn146 2.61", "Ge12": "H148 1.55, Ge24 2.44, Ge28 2.44, Sn146 2.62", "Sn146": "H147 1.72, H149 1.72, Ge11 2.61, Ge12 2.62", "H148": "Ge12 1.55"}, "loewdin_charges_e": {"Ge11": -0.07, "Ge12": 0.03, "Sn146": 0.42, "H148": -0.03, "mean of all atoms": 0.03}, "moments_muB": {"cell": 0.0, "Ge16": -0.52, "Ge11": 0.51}, "gap_eV": {"r²SCAN+rVV10": 0.63, "HSE06-D3(BJ)": 0.98}, "dipole_e_Å": -0.06}]}, "structures": {"about": "Positions in Å of the reacting groups and the atoms that hold them, with the vacuum along +z. The slab is periodic in its plane, so two bonded atoms may be printed a cell apart. The minima and saddles are r²SCAN+rVV10's.", "the path's start": "Ge11 8.63 7.98 15.28; Ge12 11.10 8.11 14.88; Ge23 8.10 5.89 14.09; Ge24 11.93 5.99 14.03; Ge27 8.07 10.07 14.11; Ge28 11.93 10.27 14.13; Sn146 8.14 7.86 17.84; H147 6.73 6.92 18.08; H148 9.45 7.16 18.68; H149 7.87 9.44 18.45", "saddle 1": "Ge11 8.62 7.99 15.21; Ge12 11.10 8.09 14.85; Ge23 8.09 5.85 14.11; Ge24 11.94 5.95 14.04; Ge27 8.08 10.09 14.09; Ge28 11.91 10.27 14.10; Sn146 9.42 8.05 17.70; H147 9.18 6.66 18.65; H148 11.15 8.08 17.30; H149 9.12 9.48 18.59", "saddle 2": "Ge11 8.44 7.98 15.15; Ge12 11.45 8.05 15.24; Ge23 8.12 5.79 14.07; Ge24 11.90 5.96 14.04; Ge27 8.13 10.14 14.04; Ge28 11.87 10.21 14.10; Sn146 9.56 8.03 17.40; H147 9.99 6.65 18.30; H148 12.27 8.00 16.56; H149 9.95 9.48 18.21", "the path's end": "Ge11 7.92 7.97 15.47; Ge12 12.00 8.01 15.47; Ge23 8.06 5.91 14.14; Ge24 11.96 6.02 14.06; Ge27 8.05 9.99 14.09; Ge28 11.96 10.01 14.07; Sn146 9.95 8.03 17.11; H147 10.03 6.68 18.17; H148 13.37 7.98 16.20; H149 10.00 9.46 18.05"}, "notes_on_the_results": {"doubts": ["A further relaxation, which began with an unpaired electron on each lone dangling bond, lowered the path's end by 0.09 eV and the lowest product by 0.16 eV in r²SCAN+rVV10, and the values use that form. The way to it wasn't calculated, and any other state with two such bonds may be too high by about as much."]}, "run_times": ["relaxations with the learned potential PET-MAD and D3(BJ) (149 atoms): 83 s on 8 vCPUs (AMD EPYC).", "r²SCAN+rVV10 relaxation in our DFT code, with the learned potential PET-MAD choosing the steps, 12 runs (149 to 151 atoms): 103 to 1,413 s each on 16 vCPUs (AMD EPYC, Intel Xeon).", "r²SCAN+rVV10 single point in our DFT code, with a search for lower electronic states, 13 runs (149 atoms): 282 to 1,414 s each on 16 vCPUs (AMD EPYC, Intel Xeon, Intel Xeon 6975P-C, Intel Xeon Platinum 8488C).", "search for the step's paths with the learned potential PET-MAD and D3(BJ) (149 atoms): 5,932 s on 16 vCPUs (Intel Xeon).", "r²SCAN+rVV10 search for saddles and their ends in our DFT code, with the learned potential PET-MAD choosing the steps (149 atoms): 6,538 s on 16 vCPUs (Intel Xeon).", "rev-vdW-DF2 single point in our DFT code, with a search for lower electronic states, 2 runs (149 atoms): 182 to 682 s each on 16 vCPUs (AMD EPYC, Intel Xeon 6975P-C).", "RPBE single point in our DFT code, with a search for lower electronic states, 2 runs (149 atoms): 210 to 490 s each on 16 vCPUs (Intel Xeon, Intel Xeon 6975P-C).", "HSE06-D3(BJ) single point in our DFT code, with a search for lower electronic states, 2 runs (149 atoms): 37 to 42 s each on one H100.", "rev-vdW-DF2 single points on 3 structures in our DFT code, with a search for lower electronic states (149 atoms): 639 s on 16 vCPUs (AMD EPYC).", "RPBE single points on 3 structures in our DFT code, with a search for lower electronic states (149 atoms): 781 s on 16 vCPUs (AMD EPYC).", "HSE06-D3(BJ) single points on 3 structures in our DFT code, with a search for lower electronic states (149 atoms): 119 s on one H100.", "r²SCAN+rVV10 force constants by finite differences in our DFT code, 4 runs (149 atoms): 1,745 to 11,200 s each on 16 vCPUs (Intel Xeon).", "search for the lowest product with the learned potential PET-MAD and D3(BJ) (149 atoms): 577 s on 16 vCPUs (Intel Xeon)."]}